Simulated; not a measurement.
{"formula": "CsYFeS3", "space_group": "P2_1/m", "property": "electric field gradients and quadrupole couplings", "method": {"name": "r²SCAN+rVV10", "program": "dft", "known_error": "In our tests on 74 crystals, none a known magnet or with a U, 83 quadrupole couplings lay typically 10% from the measured ones, but small ones can be far off, and in four salts with nearly degenerate d orbitals Fe's Mössbauer splittings were mostly 1.6 to 3 times too large."}, "notes": ["The gradients are for atoms at rest. Vzz is the tensor's principal value of largest size. A coupling is the size of eQVzz/h, for the isotope's tabulated quadrupole moment Q (Stone, IAEA, INDC(NDS)-0833, 2021). A site's number counts its element's sites in the structure's order.", "The gradients are those of the magnetic state, whose order, uneven filling of the orbitals or slight distortion can give a site a gradient or an asymmetry that the structure's symmetry forbids. Where it makes a site's atoms differ, the largest is given. An NQR line leaves out the hyperfine field of that order, which would split it.", "The remaining notes are on the crystal's structure and ground state.", "r²SCAN's large moments can open a gap in a chalcogenide or pnictide of Fe, Co or Ni that is really a metal, as FeSe is, though a real gap may also be over twice as wide.", "r²SCAN+rVV10 can choose the wrong magnetic order, or give one to a crystal that really has none.", "r²SCAN puts the magnetic metals Cr, Fe and Co too low in energy beside many of their compounds, so this crystal's energy above the hull may be too high."], "caution": "Some of these results are doubtful; see the notes after them.", "structure": {"cell": {"a": 9.381, "b": 3.954, "c": 9.592, "beta": 111.2}, "sites": [["Cs", "2e", 0.2113, 0.25, 0.2393], ["Y", "2e", 0.6663, 0.25, 0.1419], ["Fe", "2e", 0.0747, 0.25, 0.5947], ["S", "2e", 0.1266, 0.25, 0.8478], ["S", "2e", 0.526, 0.25, 0.8428], ["S", "2e", 0.8175, 0.25, 0.4581]], "relaxed_in": "r²SCAN+rVV10", "starting_structure": "a calculated one from the Open Quantum Materials Database"}, "values": {"sites": {"Cs": {"Vzz_1e21_V_per_m2": -8.51, "asymmetry": 0.59, "isotope": "133Cs", "quadrupole_coupling_size_MHz": 0.706, "highest_NQR_line_MHz": 0.146}, "Y": {"Vzz_1e21_V_per_m2": 3.51, "asymmetry": 0.32}, "Fe": {"Vzz_1e21_V_per_m2": -4.22, "asymmetry": 0.92}, "S1": {"Vzz_1e21_V_per_m2": 3.53, "asymmetry": 0.23, "Vzz_axis": "towards a neighbouring Fe", "isotope": "33S", "quadrupole_coupling_size_MHz": 5.93, "highest_NQR_line_MHz": 2.99}, "S2": {"Vzz_1e21_V_per_m2": 0.57, "asymmetry": 0.56, "Vzz_axis": "at 28° to its shortest bond (to Y)", "isotope": "33S", "quadrupole_coupling_size_MHz": 0.953, "highest_NQR_line_MHz": 0.501}, "S3": {"Vzz_1e21_V_per_m2": 2.99, "asymmetry": 0.81, "Vzz_axis": "at 90° to its shortest bond (to Fe)", "isotope": "33S", "quadrupole_coupling_size_MHz": 5.03, "highest_NQR_line_MHz": 2.77}}}, "ground_state": {"method": "r²SCAN+rVV10", "program": "dft", "energy_above_hull_meV_per_atom": 31, "magnetic_order": "antiferromagnetic"}, "notes_on_the_results": {"notes": ["By Löwdin's projections, S1's p orbital along the axis of Vzz holds 1.57 electrons, and the two across it 1.63 each on average; S2's p orbital along the axis of Vzz holds 1.61 electrons, and the two across it 1.60 each on average; S3's p orbital along the axis of Vzz holds 1.58 electrons, and the two across it 1.63 each on average. These counts move charge from anions to cations, so they compare only between sites with like neighbours, and to about 0.03 electron. In our tests an imbalance of under 0.2 electron followed the gradient poorly.", "Where the asymmetry is near 1, Vzz's sign and axis say little.", "The remaining notes are on the crystal's structure and ground state.", "In its magnetic order, a distortion shifts atoms by up to 0.06 Å, which is averaged out in the structure that is given."]}, "run_times": {"this_property": ["r²SCAN+rVV10 single point with electric field gradients (24 atoms, 64 k-points, spin-polarised): 68 s on 16 vCPUs (Intel Xeon).", "r²SCAN+rVV10 single point (24 atoms, 64 k-points, spin-polarised): 96 s on 16 vCPUs (Intel Xeon).", "Together these used 44 vCPU-minutes."]}}